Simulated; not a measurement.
{"material": "amorphous SiO₂/largely crystalline HfO₂ with an oxide layer of Hg, at 10.9×10¹⁴ cations/cm²", "family": "thinner and thicker dipole layers between amorphous silica and largely crystalline hafnia", "design": {"dopant": "Hg", "codopant": null, "share": 50, "cations": 12}, "added_cations_1e14_per_cm2": {"Hg": 10.88}, "method": "Learned potentials made this structure. NEP89 quenched the two films, and PET-MAD relaxed them, and then, with every mass set to 25 u, melted the middle of the stack at 5000 K, held it at 3200 K for 4.5 ps, cooled it to 1400 K in 9 ps and then to 100 K, and relaxed it. r²SCAN at 500 eV (PAW, Γ point, dipole correction) then relaxed it for up to 12 steps, towards 0.12 eV/Å. Atoms tagged 0 stayed where the potentials put them, and those tagged 2 moved as one body. The undoped stacks' and crystalline oxides' values were calculated beforehand in the DFT code, with the same PAW files. A threshold shift is the vacuum step of a blank, which is the same stack with a layer of HfO₂, less this stack's. The blank's layer has as many cations as this one. What HSE06 adds to the blank is taken from a blank with eight. No cell was tested for whether bonds still join the silica to the hafnia.", "check_against_measurements": "At this dose the method failed its check. With La, Al and Y, mean shifts from the blank were 0.37 V off, where predicting no shift gives 0.29, though the three came out in the measured order. From the stack with no layer, which wasn't the check's zero, they were 0.20 V off. The measured values were interpolated or scaled from other doses, and the other elements and quantities are unchecked at this one. No measured shift was compared for Hg.", "limits": "There is no silicon channel, gate metal or fixed charge, and the layer was put at the interface by hand. The potentials have no explicit long-range electrostatics. PET-MAD's energies favour large dipoles more than r²SCAN's do, so it probably exaggerates differences between layers. The slab's free faces can set its gap. The melt's height is fixed by an assumed volume for each oxide, which the added thickness mostly repeats.", "note": "This is one small glass. Its step scatters from glass to glass by 0.6 to 1.2 V, depending on the layer, so only the mean of many is a prediction. A state's shares are as the DFT code divides it among the atoms, and another division would give other shares.", "zero_of_the_shifts": "The blank only adds HfO₂ to HfO₂, which should shift nothing, yet its vacuum step lies 0.41 ± 0.05 V from that of the stack with no layer, for an unknown cause. So the zero of these shifts is unsure by about that much, and those from the blank were mostly more negative than the measured ones.", "r2SCAN": {"vacuum_step_hafnia_less_silica_eV": -0.407, "slab_gap_eV": 2.456, "highest_filled_state_shares": {"O": 0.4, "Si": 0.01, "Hf": 0.0, "Hg": 0.59}, "lowest_empty_state_shares": {"O": 0.48, "Si": 0.0, "Hf": 0.04, "Hg": 0.48}, "threshold_shift_V": -0.94, "largest_force_left_eV_per_angstrom": 0.253, "dopants": {"Hg": {"effective_coordination_number": 2.75, "oxygen_bond_angstrom": 2.177, "share_of_its_oxygens_on_Si": 0.46, "share_of_its_oxygens_on_Hf": 0.43}}, "Si_O_Si_bridges": 45, "oxygens_on_one_Si": 6, "O_O_bonds": 2}, "HSE06_on_that_structure": {"vacuum_step_hafnia_less_silica_eV": -0.404, "slab_gap_eV": 3.131}, "structure_from_the_learned_potentials": {"cell_angstrom": [10.5, 10.5, 30.0], "elements": "O Si Si Si O O O Si O O O O O O O Si O O Si Si O O Si O O Si O O Si O Si O Si O Si O O O Si O O O O O Si Si O O O Si O O O O Si O O Si O O O O O Si O Si O Si Si Si O O O O Hf O O O Hf Hf O Hf O Hf Hf O O Hf O O O O Hf O O O O Hf Hf O O O Hf O O Hf O O O O Hf O Hf Hf O O Hf Hf Hf O O O O O O O O O Hf O O Hf Hf Hf Hf O O O O Hf O O O O Hg Hg Hg O Hg Hg Hg Hg O O O Hg Hg Hg O O Hg Hg O O O O O O", "tags": "000101011001010100111011011100010111100000010000100101010111101011000101121212111112222212121112122222221121222112121211212212111121221211222111111111111111111111111111", "positions_angstrom": [[7.743, 0.365, 5.398], [9.655, 6.299, 8.017], [7.18, 1.645, 6.273], [8.456, 6.862, 10.852], [1.966, 5.513, 5.6], [2.793, 3.968, 9.567], [10.245, 7.582, 7.232], [2.311, 9.312, 10.17], [2.005, 0.377, 10.657], [6.762, 8.245, 5.204], [7.498, 1.3, 7.851], [10.032, 0.501, 10.677], [8.402, 5.485, 7.366], [5.927, 9.57, 12.193], [0.429, 5.288, 7.938], [9.809, 0.574, 12.301], [3.124, 0.401, 6.624], [3.268, 7.054, 7.362], [10.204, 8.474, 13.984], [2.847, 4.435, 11.118], [7.063, 5.996, 11.005], [9.973, 4.476, 5.647], [5.403, 6.036, 10.976], [5.039, 7.151, 12.067], [5.882, 6.712, 7.191], [0.851, 6.922, 11.74], [8.185, 8.373, 11.326], [7.17, 10.252, 9.967], [1.796, 0.036, 7.494], [5.55, 1.588, 6.074], [4.544, 6.226, 7.949], [1.263, 8.191, 10.758], [3.195, 3.532, 8.041], [8.968, 6.872, 9.328], [1.285, 2.842, 13.357], [10.425, 2.002, 12.835], [9.826, 6.304, 11.547], [1.057, 1.199, 8.389], [6.973, 10.341, 8.4], [4.412, 6.795, 5.064], [4.245, 4.676, 7.567], [9.366, 8.758, 5.212], [4.045, 2.17, 8.15], [4.464, 4.753, 11.414], [7.913, 9.271, 5.793], [8.308, 4.665, 5.969], [7.144, 5.593, 5.165], [2.264, 9.379, 8.54], [6.073, 2.418, 19.332], [2.872, 6.86, 5.785], [5.365, 10.351, 8.042], [4.849, 6.448, 9.512], [7.734, 9.245, 7.441], [3.821, 9.015, 10.66], [6.051, 6.814, 5.579], [0.485, 2.867, 10.2], [7.751, 3.126, 5.943], [7.364, 9.748, 11.49], [10.462, 9.878, 13.148], [0.021, 8.727, 15.518], [6.701, 4.356, 17.49], [1.903, 3.441, 7.029], [2.077, 1.891, 14.401], [0.908, 4.65, 6.506], [1.958, 5.769, 11.442], [4.55, 8.684, 12.089], [0.64, 10.018, 6.523], [0.274, 8.526, 6.032], [4.538, 0.976, 7.192], [0.799, 1.302, 9.982], [1.712, 7.989, 5.394], [8.176, 0.369, 12.375], [9.323, 8.603, 18.678], [2.336, 5.831, 23.115], [4.867, 2.323, 20.883], [10.309, 2.335, 22.908], [6.28, 7.632, 21.262], [2.337, 9.331, 23.118], [10.191, 2.376, 20.726], [10.143, 5.784, 20.788], [7.068, 3.257, 10.643], [4.775, 5.78, 20.846], [6.229, 0.595, 21.281], [3.803, 9.33, 24.515], [6.467, 0.587, 23.413], [7.582, 2.338, 23.116], [5.055, 5.836, 22.931], [6.467, 7.585, 23.413], [3.721, 5.788, 18.853], [5.098, 0.584, 24.888], [1.886, 7.752, 17.461], [7.913, 4.087, 24.932], [7.684, 7.578, 19.513], [3.727, 7.514, 20.995], [9.008, 0.411, 20.52], [7.58, 9.336, 23.118], [1.246, 0.334, 17.205], [3.803, 2.329, 24.515], [9.06, 2.335, 24.496], [10.352, 7.585, 24.862], [7.911, 0.588, 24.931], [10.308, 5.834, 22.908], [3.802, 5.83, 24.513], [5.054, 9.335, 22.932], [8.94, 4.068, 21.066], [5.04, 9.265, 20.719], [2.655, 7.579, 24.931], [0.957, 5.97, 19.296], [2.655, 4.08, 24.931], [5.098, 7.581, 24.888], [1.223, 0.58, 23.396], [4.028, 8.759, 18.945], [7.495, 4.125, 19.601], [1.223, 4.08, 23.393], [0.877, 0.636, 21.325], [2.654, 0.58, 24.936], [0.423, 8.985, 17.449], [9.06, 5.834, 24.495], [5.345, 5.778, 17.477], [0.898, 4.064, 21.312], [10.353, 4.082, 24.864], [8.682, 5.783, 19.229], [10.35, 0.585, 24.863], [5.098, 4.084, 24.889], [1.221, 9.244, 19.422], [5.056, 2.337, 22.932], [6.59, 9.382, 19.366], [8.655, 7.972, 13.899], [10.246, 9.323, 20.789], [1.015, 7.547, 21.284], [2.337, 2.329, 23.117], [2.296, 7.476, 19.46], [1.222, 7.581, 23.393], [9.058, 9.334, 24.496], [7.422, 0.811, 19.309], [7.582, 5.835, 23.116], [6.635, 3.242, 14.62], [6.254, 4.127, 21.296], [7.913, 7.585, 24.93], [6.467, 4.086, 23.414], [10.308, 9.335, 22.908], [3.767, 3.99, 20.794], [6.183, 5.957, 19.42], [4.885, 10.226, 15.343], [6.88, 3.241, 12.638], [9.007, 3.176, 10.319], [4.675, 1.592, 11.334], [3.522, 8.858, 13.289], [2.518, 4.985, 15.071], [2.372, 0.758, 18.999], [8.297, 3.342, 16.345], [5.784, 1.477, 15.083], [6.571, 7.387, 17.231], [4.177, 5.556, 15.93], [3.856, 0.626, 20.429], [2.236, 4.126, 19.014], [2.832, 0.128, 13.876], [10.387, 1.913, 16.748], [8.664, 2.502, 19.184], [0.901, 2.54, 19.03], [4.518, 9.537, 17.174], [7.632, 7.749, 15.591], [7.124, 1.002, 17.242], [8.268, 0.175, 17.459], [2.33, 3.264, 12.131], [8.969, 7.643, 21.044], [0.893, 4.202, 14.153], [0.776, 7.446, 13.275]]}, "structure_after_r2SCAN": {"cell_angstrom": [10.5, 10.5, 30.0], "elements": "O Si Si Si O O O Si O O O O O O O Si O O Si Si O O Si O O Si O O Si O Si O Si O Si O O O Si O O O O O Si Si O O O Si O O O O Si O O Si O O O O O Si O Si O Si Si Si O O O O Hf O O O Hf Hf O Hf O Hf Hf O O Hf O O O O Hf O O O O Hf Hf O O O Hf O O Hf O O O O Hf O Hf Hf O O Hf Hf Hf O O O O O O O O O Hf O O Hf Hf Hf Hf O O O O Hf O O O O Hg Hg Hg O Hg Hg Hg Hg O O O Hg Hg Hg O O Hg Hg O O O O O O", "tags": "000101011001010100111011011100010111100000010000100101010111101011000101121212111112222212121112122222221121222112121211212212111121221211222111111111111111111111111111", "positions_angstrom": [[7.743, 0.365, 5.398], [9.655, 6.299, 8.017], [7.18, 1.645, 6.273], [8.471, 6.843, 10.849], [1.966, 5.513, 5.6], [2.793, 3.938, 9.564], [10.245, 7.582, 7.232], [2.3, 9.308, 10.176], [1.995, 0.37, 10.658], [6.762, 8.245, 5.204], [7.498, 1.3, 7.851], [10.025, 0.52, 10.66], [8.402, 5.485, 7.366], [5.963, 9.514, 12.179], [0.429, 5.288, 7.938], [9.846, 0.558, 12.287], [3.124, 0.401, 6.624], [3.268, 7.054, 7.362], [10.4, 8.481, 13.954], [2.867, 4.402, 11.109], [7.073, 5.986, 10.988], [9.973, 4.476, 5.647], [5.412, 6.004, 10.968], [5.04, 7.103, 12.074], [5.882, 6.712, 7.191], [0.875, 6.886, 11.681], [8.222, 8.343, 11.376], [7.204, 10.215, 9.961], [1.796, 0.036, 7.494], [5.55, 1.588, 6.074], [4.544, 6.226, 7.949], [1.242, 8.164, 10.7], [3.195, 3.532, 8.041], [8.972, 6.884, 9.324], [1.35, 2.799, 13.381], [10.483, 1.968, 12.864], [9.843, 6.269, 11.529], [1.057, 1.199, 8.389], [6.973, 10.341, 8.4], [4.412, 6.795, 5.064], [4.245, 4.676, 7.567], [9.366, 8.758, 5.212], [4.045, 2.17, 8.15], [4.479, 4.719, 11.402], [7.913, 9.271, 5.793], [8.308, 4.665, 5.969], [7.144, 5.593, 5.165], [2.264, 9.379, 8.54], [6.481, 2.033, 19.371], [2.872, 6.86, 5.785], [5.365, 10.351, 8.042], [4.847, 6.446, 9.512], [7.734, 9.245, 7.441], [3.776, 8.992, 10.749], [6.051, 6.814, 5.579], [0.499, 2.87, 10.199], [7.751, 3.126, 5.943], [7.398, 9.722, 11.491], [10.55, 9.844, 13.051], [0.485, 8.802, 15.393], [7.12, 4.004, 17.558], [1.903, 3.441, 7.029], [2.171, 1.851, 14.415], [0.908, 4.65, 6.506], [1.976, 5.738, 11.381], [4.579, 8.642, 12.131], [0.64, 10.018, 6.523], [0.274, 8.526, 6.032], [4.538, 0.976, 7.192], [0.805, 1.306, 9.978], [1.712, 7.989, 5.394], [8.216, 0.336, 12.387], [9.346, 8.344, 17.969], [2.8, 5.553, 23.198], [5.3, 2.036, 20.981], [10.773, 2.058, 22.992], [6.703, 7.296, 21.306], [2.8, 9.054, 23.201], [10.642, 2.17, 20.818], [10.549, 5.55, 20.826], [7.1, 3.248, 10.789], [5.14, 5.454, 20.959], [6.69, 0.318, 21.36], [4.266, 9.052, 24.599], [6.93, 0.31, 23.497], [8.046, 2.061, 23.199], [5.518, 5.559, 23.014], [6.93, 7.308, 23.497], [4.052, 5.506, 18.911], [5.561, 0.306, 24.971], [2.348, 7.538, 17.418], [8.376, 3.81, 25.015], [7.887, 7.208, 19.514], [4.125, 7.218, 21.029], [9.394, 0.1, 20.736], [8.043, 9.059, 23.202], [1.85, 0.138, 17.198], [4.266, 2.052, 24.599], [9.523, 2.058, 24.579], [10.815, 7.308, 24.946], [8.375, 0.311, 25.014], [10.771, 5.557, 22.992], [4.265, 5.553, 24.596], [5.518, 9.058, 23.016], [9.371, 3.823, 21.081], [5.403, 8.955, 20.825], [3.118, 7.302, 25.015], [1.304, 5.744, 19.313], [3.118, 3.803, 25.014], [5.561, 7.304, 24.972], [1.686, 0.303, 23.48], [4.347, 8.556, 19.04], [7.903, 3.798, 19.643], [1.686, 3.803, 23.477], [1.357, 0.382, 21.363], [3.118, 0.302, 25.02], [0.964, 8.828, 17.296], [9.523, 5.557, 24.579], [5.683, 5.368, 17.525], [1.327, 3.818, 21.356], [10.816, 3.804, 24.948], [9.028, 5.506, 19.264], [10.813, 0.308, 24.947], [5.561, 3.806, 24.973], [1.352, 8.907, 19.344], [5.519, 2.06, 23.016], [6.949, 9.074, 19.459], [8.848, 8.02, 14.054], [10.721, 9.118, 20.98], [1.449, 7.306, 21.355], [2.801, 2.052, 23.201], [2.652, 7.224, 19.48], [1.685, 7.304, 23.477], [9.522, 9.057, 24.579], [7.836, 0.463, 19.557], [8.045, 5.558, 23.2], [6.997, 3.18, 14.797], [6.683, 3.799, 21.35], [8.376, 7.307, 25.014], [6.93, 3.808, 23.498], [10.771, 9.058, 22.992], [4.176, 3.675, 20.866], [6.5, 5.59, 19.477], [5.129, 10.263, 15.539], [7.078, 3.215, 12.796], [9.022, 3.174, 10.377], [4.729, 1.613, 11.682], [3.677, 8.809, 13.432], [2.74, 4.694, 15.174], [2.779, 0.509, 19.174], [8.813, 3.106, 16.379], [6.085, 1.472, 15.324], [6.828, 7.022, 17.331], [4.437, 5.123, 16.047], [4.28, 0.308, 20.621], [2.644, 3.857, 18.991], [2.969, 0.087, 13.951], [10.968, 1.751, 16.753], [9.063, 2.135, 19.295], [1.303, 2.289, 19.086], [4.779, 9.456, 17.31], [7.88, 7.612, 15.732], [8.13, -0.06, 17.38], [9.252, -0.619, 18.012], [2.344, 3.244, 12.133], [9.426, 7.52, 20.756], [1.022, 4.147, 14.229], [0.873, 7.399, 13.211]]}, "run_times": ["melt and quench of 2 cells with the learned potential PET-MAD, 64 runs (168 atoms): 2,185 to 7,542 s each on 4 vCPUs (AMD EPYC, Intel Xeon).", "r²SCAN relaxation, 117 runs (168 atoms): 182 to 1,627 s each on 16 vCPUs (AMD EPYC, Intel Xeon).", "HSE06 single point, 3 runs (168 atoms): 560 to 1,955 s each on 16 vCPUs (AMD EPYC, Intel Xeon)."]}